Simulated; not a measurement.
{"formula": "C", "space_group": "Fd-3m", "property": "relaxed structure and formation energy", "method": {"name": "r²SCAN", "program": "dft", "known_error": "On elements in our tests, it missed measured volumes by 1.5% on average."}, "notes": ["A learned potential took the relaxation's first steps, and DFT finished it. No distortion of lower symmetry was looked for, except any that an order of spins or orbitals brings, so the crystal may be unstable against one.", "The hull is built from a list of measured and predicted phases of these elements, in the same method. Most of those were relaxed by a learned potential and then loosely by DFT, which in a few left the potential's cell as it was.", "A real form can lie above another if it is made at high pressure or temperature. DFT can also misrank two forms, as r²SCAN puts rutile above anatase, and hcp Co above bcc.", "The gap in r²SCAN is typically 20 to 30% too narrow, by our tests."], "structure": {"origin_choice": 2, "cell": {"a": 3.56}, "sites": [["C", "8a", 0.125, 0.125, 0.125]], "relaxed_in": "r²SCAN", "before_relaxation": {"source": "a measured one from the Crystallography Open Database", "space_group": "Fd-3m", "origin_choice": 2, "cell": {"a": 3.567}, "sites": [["C", "8a", 0.125, 0.125, 0.125]]}}, "values": {"formation_energy_eV_per_atom": 0.113, "energy_above_hull_meV_per_atom": 113, "cohesive_energy_eV_per_atom": 7.5, "band_gap_eV": 4.36, "gap_is_direct": false, "least_direct_gap_eV": 5.9, "density_g_per_cm3": 3.54, "volume_Å3_per_atom": 5.64, "magnetic_order": "none", "dimensions_of_bonding": 3, "is_polar": false, "nearest_neighbours_Å": {"C–C": 1.54}, "neighbours": {"C": "4 C at 1.54 Å"}}, "measured": ["Measured at 293 K: a = 3.567 Å (Houben et al., Journal of Applied Crystallography, 2023; COD 2300702). The relaxed volume is 0.6% smaller.", "The measured cohesive energy is 7.55 eV per atom, with the zero-point energy taken out (quoted by Jana and Śmiga, arXiv:2611.38481, 2026).", "The measured band gap is 5.47 eV, at an unstated temperature, on a single crystal, taken here to be of the form with space group Fd-3m (quoted by Kim et al., Nanomaterials, 2023).", "The measured least direct gap is about 7.3 eV, at liquid nitrogen temperature, by ultraviolet reflectance, on single crystals (Roberts, NASA technical report, 1967).", "Another published value of the least direct gap is 7.06 eV, extrapolated to 0 K, by spectroscopic ellipsometry, on type IIa diamond, or 7.14 eV by another analysis of the spectra (quoted by Ramírez et al., arXiv:0804.3547, 2008).", "The measured binding energy of the exciton is 0.08 eV (quoted by Kawarada et al., Transactions of the Materials Research Society of Japan, 1994).", "The measured zero-point shift of the gap is −338 meV, from the gap's change with isotopic mass (quoted by Miglio et al., arXiv:2011.12765, 2020).", "The measured hole mass is 0.667 mₑ, for the heavy holes, averaged over directions, by cyclotron resonance (quoted by Peterson et al., arXiv:2003.08007, 2020).", "The measured positron lifetime in the perfect crystal is 98 ps, the shortest bulk lifetime measured (quoted by Kuriplach and Barbiellini, arXiv:1308.5808, 2013).", "The measured bulk modulus is 441.8 GPa, by GHz ultrasonic interferometry, on a single crystal (quoted by Liu et al., Scientific Reports, 2017).", "The measured slope of the bulk modulus with pressure is 4 ± 0.7, by ultrasonic measurements under pressure (quoted by Datchi et al., arXiv:cond-mat/0702656, 2007).", "The measured isotropic shear modulus is 532.6 GPa, a Hill average of the elastic constants, by GHz ultrasonic interferometry, on a single crystal (quoted by Liu et al., Scientific Reports, 2017).", "The measured isotropic Young's modulus is 1140 GPa, a Hill average of the elastic constants, by GHz ultrasonic interferometry, on a single crystal (quoted by Liu et al., Scientific Reports, 2017).", "The measured isotropic Poisson's ratio is 0.0691, from the elastic constants, on single crystals (assessed by Klein and Cardinale, Diamond and Related Materials, 1993).", "The measured hardness is 96 GPa, a Vickers hardness (quoted by Zhou et al., arXiv:0912.4942, 2009).", "The measured longitudinal speed of sound is 18.15 km/s, from the elastic moduli and density (assessed by Schmitt, Treatise on Geophysics, 2015).", "The measured transverse speed of sound is 12.35 km/s, from the shear modulus and density (assessed by Schmitt, Treatise on Geophysics, 2015).", "The measured Debye temperature is 2244 K, from elastic constants at 0 K, on a single crystal (Migliori et al., Journal of Applied Physics, 2008).", "The measured heat capacity is 6.14 J/(K·mol of atoms), at 298 K (assessed by Robie and Hemingway, U.S. Geological Survey Bulletin 2131, 1995).", "The measured standard entropy is 2.38 J/(K·mol of atoms), at 298 K (assessed by Robie and Hemingway, U.S. Geological Survey Bulletin 2131, 1995).", "The measured linear thermal expansion is 1 × 10⁻⁶/K, at 293 K, from a compilation of the literature, on gem-quality diamond (assessed by Corruccini and Gniewek, NBS Monograph 29, 1961).", "The measured thermal conductivity of the lattice is 2400 W/(m K), at room temperature, on a single crystal (Inyushkin et al., Physical Review B, 2018).", "The measured highest Raman-active phonon that isn't an LO mode is about 1332 cm⁻¹, by Raman scattering, on a single crystal (Guzman et al., arXiv:2206.12000, 2022).", "The measured static permittivity is about 5.7 (quoted by Cardona, arXiv:cond-mat/0109450, 2001).", "The measured electronic permittivity is 5.7, at 300 K (quoted by Skelton et al., arXiv:2005.00277, 2020).", "The measured refractive index is 2.418, for visible light (quoted by Fleischer et al., U.S. Geological Survey Bulletin 1627, 1984).", "The measured electron affinity is 0.5 eV, on the (100) face, for the bare surface with a 2×1 reconstruction (quoted by Nebel, arXiv:2005.03893, 2020).", "The measured electron affinity is 0.38 eV, on the (111) face, for the bare surface with a 2×1 reconstruction, on a single crystal (quoted by Nebel, arXiv:2005.03893, 2020).", "The measured isotropic chemical shift of its C atoms is 36 ppm, relative to tetramethylsilane, at room temperature (quoted by Duncan, Journal of Physical and Chemical Reference Data, 1987).", "The measured elastic constants are C₁₁ = 1079 GPa, C₁₂ = 126.6 GPa and C₄₄ = 577.6 GPa, at room temperature, by resonant ultrasound spectroscopy, on a single crystal (quoted by Tanigaki et al., Nature Communications, 2013).", "Zero-point motion, which a calculated cohesive energy leaves out, lowers the real one.", "A measured gap includes the effects of vibrations and of spin–orbit coupling, which usually narrow it, and an optical one is lower again by the exciton's binding. Where the gap is indirect, a value that isn't said to be direct or indirect may be the lowest direct gap.", "Measured: band gap 5.45 eV (diamond, undoped).", "Measured: band gap 5.3 eV (diamond, 0 K).", "Measured: band gap 5.5 eV (diamond, 300 K).", "Measured: cohesive energy 170 kcal/mol (diamond, approximate).", "Measured: cohesive energy 712 kJ/mol, or 7.38 eV per atom (diamond).", "Measured: density 3.5 g/cm³ (diamond, 300 K).", "Measured: density 3.51 g/cm³ (cubic).", "Measured: density 3.515 g/cm³ (diamond, 293 K).", "Measured: formation enthalpy 1.895 kJ/mol, or 0.01964 eV/atom (diamond, 298 K).", "Measured: formation enthalpy 0.4532 kcal/mol (diamond, 298 K, relative to graphite).", "Measured: formation enthalpy 1.9 kJ/mol (diamond, from graphite).", "Measured: smallest direct gap 7.4 eV (diamond, single crystal, 300 K, type IIa, optical).", "Measured: smallest direct gap 7.3 eV (diamond, Γ25'v to Γ15c).", "Measured: volume 5.67 Å³/atom (303 K, diffraction).", "Measured: volume 5.67 Å³/atom (323 K, diffraction).", "Measured: volume 5.67 Å³/atom (diffraction)."], "notes_on_the_results": {"notes": ["The formation energy is relative to graphite.", "Another structure of this formula, a measured one (COD 1200018) in space group R-3m, whose strongest bonds, judged by their lengths, form layers, lies 113 meV per atom below the crystal. That structure has a formation energy of 0.000 eV per atom and 9.2 Å³ per atom, and is listed with 2 atoms in its primitive cell. On its own mesh of k-points, that structure's gap is 0.7 eV in r²SCAN (a full calculation, which looks between those k-points, may find it up to 1 eV narrower, or closed).", "The relaxed crystal is itself among the listed phases, one from the Materials Project, and the Materials Project or the COD lists a sample in its space group.", "No moments survive from a start with parallel spins.", "The band gap is indirect, from Γ to a point near k = (0.72, 0, 0). The least direct gap lies at Γ. Here k is in the reciprocal axes of the conventional cell."]}, "run_times": {"relaxation_and_ground_state": ["r²SCAN single point, 2 runs (2 atoms): 1 s (9×9×9 k-mesh, spin-polarised) and 1 s (15×15×15 k-mesh) on 4 vCPUs (Intel Xeon).", "r²SCAN relaxation (2 atoms, 9×9×9 k-mesh, 4 steps): 1 s on 4 vCPUs (Intel Xeon).", "r²SCAN single point with band energies, 2 runs (2 atoms, 9×9×9 k-mesh): 1 s (bands at 146 k-points) and 3 s (bands at 8 k-points) on 4 vCPUs (Intel Xeon).", "Together these used 28 vCPU-seconds."]}}